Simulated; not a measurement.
{"formula": "CdSb2", "space_group": "Pna2_1", "property": "electronic permittivity and Born charges", "method": {"name": "HSE06 perturbation theory, with the ions held, on the structure from r²SCAN+rVV10", "program": "dft", "known_error": "In our tests of HSE06 on 19 crystals without moments, the electronic permittivity was typically 2% from the measured one, and at worst 35% too low."}, "notes": ["The indices and the reflectance, at normal incidence, hold well below the gap and above the vibrations, and the polarisability is by Clausius and Mossotti's relation. A single permittivity is a mean over directions, and the single index and the reflectance follow from the mean electronic permittivity. The principal indices are listed lowest first, and the birefringence is their spread.", "Tensors have x along a and y in the plane of a and b, and a Born tensor is that of the atom at its site's listed position, with a row for each direction of the field. An element's sites are numbered in the structure's order.", "The structure's stability wasn't tested in HSE06.", "The values leave out spin–orbit coupling.", "The remaining notes are on the crystal's structure and ground state.", "Without spin–orbit coupling, a narrow gap in r²SCAN+rVV10 of a compound of Sb, Te, Hg or Tl can be too wide as well as too narrow."], "caution": "Some of these results are doubtful; see the notes after them.", "structure": {"cell": {"a": 11.131, "b": 6.187, "c": 6.156}, "sites": [["Cd", "4a", 0.1482, 0.1068, 0], ["Sb", "4a", 0.0036, 0.7591, 0.1597], ["Sb", "4a", 0.142, 0.423, 0.3297]], "relaxed_in": "r²SCAN+rVV10", "starting_structure": "a guess, made by putting other elements into another crystal's structure, and relaxing or resizing it with learned potentials"}, "values": {"electronic_permittivity": 11.0, "refractive_index": 3.32, "principal_refractive_indices": [3.236, 3.336, 3.382], "birefringence": 0.147, "reflectance_below_the_gap": 0.288, "electronic_polarisability_Å3_per_formula_unit": 19.5, "electronic_permittivity_tensor": [[10.5, 0, 0], [0, 11.1, 0], [0, 0, 11.4]], "born_charges_e": [{"site": "Cd", "mean": 1.71, "tensor": [[1.8, -0.22, -0.42], [-0.17, 1.81, -0.08], [-0.18, 0.13, 1.52]]}, {"site": "Sb1", "mean": -0.97, "tensor": [[-1.01, -0.42, 0.26], [-0.04, -1.11, -0.11], [0.44, 0.07, -0.79]]}, {"site": "Sb2", "mean": -0.74, "tensor": [[-0.79, -0.02, 0.02], [-0.34, -0.7, -0.49], [-0.15, -0.67, -0.73]]}]}, "ground_state": {"method": "r²SCAN+rVV10", "program": "dft", "energy_above_hull_meV_per_atom": 38, "magnetic_order": "none"}, "notes_on_the_results": {"notes": ["Those differ slightly, which adds to the error of any difference between the runs, and can by itself fail a check.", "The field's first k-mesh was too coarse, so HSE06's response is from a finer one.", "Where the gap without exact exchange is narrow or closed, as it is here, HSE06's electronic permittivity can be far off.", "The remaining notes are on the crystal's structure and ground state.", "Another structure of this formula, one built by analogy with a form of CdAs₂, in space group I4_122, lies 18 meV per atom below the crystal."]}, "run_times": {"this_property": ["HSE06 single point (12 atoms, 18 k-points): 22 s on 16 vCPUs (AMD EPYC).", "HSE06 DFPT permittivity and Born charges with their ground state (12 atoms, 18 k-points): 17 min on 32 vCPUs (Intel Xeon).", "r²SCAN DFPT permittivity and Born charges with their ground state (12 atoms, 18 k-points): 3.5 min on 16 vCPUs (Intel Xeon).", "r²SCAN DFPT permittivity and Born charges with their ground state (12 atoms, 75 k-points, 405-point k-mesh for the density and further k-points of its own for the field's response): 3.1 min on 16 vCPUs (AMD EPYC).", "HSE06 DFPT permittivity and Born charges with their ground state (12 atoms, 72 k-points, further k-points of its own for the field's response): 18 min on 32 vCPUs (Intel Xeon).", "Together these used 20 vCPU-hours."]}}